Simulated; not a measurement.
{"film": "amorphous SrTiO₃", "guest": "Tl", "charge": "+1", "method": "Plane-wave PAW DFT in our DFT code, at Γ, in fixed periodic cells with one added atom of the guest. Many starts were proposed by a learned potential, and r²SCAN found every structure here, with a cutoff of 330 eV, coarse grids and a held total spin. Energies are single points at those structures, with a free spin and the program's search for lower electronic states, in r²SCAN, r²SCAN+rVV10 and PBEsol at 570 eV, and in HSE06 and DD-PBE0 at 510 eV. (The cutoffs are smooth, and the program's warnings quote their upper ends, 10% higher.) Another method may prefer another site, spin or path than r²SCAN's. DD-PBE0 is PBE0 with 1/ε∞ of exact exchange, here 0.26. A full shell with a wide gap was tested for a magnetic state only in r²SCAN. There is no spin–orbit coupling, and no thermal or zero-point term. A cell's highest filled and lowest empty Kohn–Sham levels are given where they lie at the guest, shifted for its images, which can put them outside the gap.", "cells": "The film is modelled by 6 periodic cells, with no surface, which were chosen from 8 for a low energy and a wide gap. First the learned potential PET-MAD-S 1.6 quenched them from the melt at a median rate of about 60 K/ps, with springs to keep hot anions from pairing. r²SCAN, in an earlier build of our DFT code, then aged each by keeping whichever of over 100 local disturbances lowered it, and r²SCAN+rVV10 relaxed it to zero stress. This record uses 2 of them.", "check_against_measurements": "This film and charge haven't been checked. In the method's main check, which it missed, singly charged ions' barriers in SiO₂ and As₂Se₃ were about a quarter too low. Six looser comparisons were from 56% too low to 31% too high, and four disputed or doubtful measurements were missed by factors of 2 to 9.", "known_errors": "Cells' barriers scatter by a median 21% of their mean. A missed chain leaves a barrier too high, and a missed site too low. Searched twice as hard from another seed, 11 barriers under 2.8 eV moved by a mean of 7% (37% at worst). Higher ones are usually too high: 11 moved by a mean of 12% (39% at worst), mostly downwards. The RPA, at r²SCAN's structures, differed from 113 full shells' barriers by a mean of 4%, and VASP's r²SCAN from 14 barriers by 1%. In cells four times as large, 9 barriers at charge +1 moved by a mean of 1.4%, and 3 other saddles weren't found again. Real films have rarer and deeper traps, and other defects, than a few small cells do.", "film_alone": {"atoms_in_a_cell": {"O": 63, "Sr": 21, "Ti": 21}, "density_g_per_cm3": 4.22, "r²SCAN_permittivity_at_Γ_as_a_median_of_three_cells": {"static": 15.32, "optical": 3.8}, "gap_at_Γ_eV": {"r²SCAN": 3.57, "r²SCAN+rVV10": 3.56, "PBEsol": 3.17, "HSE06": 4.8, "DD-PBE0": 5.67}}, "definitions": "A cell's barrier is the highest top on the lowest chain of hops found that takes the guest from its lowest site to a site at least 10 Å away, and counts from the lowest site. The search, in r²SCAN, pulled the guest from the low sites in many directions, ran elastic bands between some of them, converged the saddles that mattered, and relaxed to both sides of each. The other methods were run only at the first site and r²SCAN's one or two highest tops, so they can miss their own highest. It's that atom's own barrier, with no field and no other defect. The charge is the whole cell's, and the barrier has no correction for its images. The film's strain energy is that of its atoms as they stand, with the guest taken away, over the untouched film. Its lasting change compares the last site with the first, each emptied and relaxed. Two of the film's atoms count as bonded up to 0.33 Å over their covalent radii's sum, unless both are Si, Ge, B or P and they share two or more N, O or C neighbours. A bond is listed as broken or made only if their distance also changes by over 0.5 Å, and a metal's contacts with metals, Si or Ge aren't listed.", "this_charge's_mean_energy_over_the_stablest_at_mid-gap_eV": {"r²SCAN": 0.0, "HSE06": 0.0}, "mean_barrier_eV": {"r²SCAN": 2.33, "r²SCAN+rVV10": 2.35, "PBEsol": 1.94, "HSE06": 2.16, "DD-PBE0": 2.17}, "methods_spread_percent_of_r²SCAN's": 18, "methods_agree_on_the_cells'_order": true, "rates": {"about": "log₁₀ of the rate a second of such a move, from each method's mean barrier, with an assumed prefactor of 10¹³ a second, no field, and the film and the charge unchanged. An error of 0.2 eV is 1.5 powers of ten at 400 °C.", "100 °C": {"r²SCAN": -18.5, "r²SCAN+rVV10": -18.7, "PBEsol": -13.2, "HSE06": -16.2, "DD-PBE0": -16.3, "r²SCAN's_slowest_and_fastest_cells": [-21.3, -15.7]}, "400 °C": {"r²SCAN": -4.4, "r²SCAN+rVV10": -4.6, "PBEsol": -1.5, "HSE06": -3.2, "DD-PBE0": -3.2, "r²SCAN's_slowest_and_fastest_cells": [-6.0, -2.9]}}, "by_cell": {"cell 1": {"search": "323 pulls and 21 bands met 82 sites and 27 converged saddles, in 15,094 force calls, of which the last 3,881 gained little or nothing. It had gone on from a lower site that was found after it first ended.", "barrier_eV": {"r²SCAN": 2.54, "r²SCAN+rVV10": 2.55, "PBEsol": 2.05, "HSE06": 2.37, "DD-PBE0": 2.38}, "r²SCAN": {"lowest_site": {"film's_bonds_changed": {"broken": {"Sr–O": 12, "Ti–O": 2}, "made": {"Sr–O": 10, "Ti–O": 2}}, "neighbours_Å": "O 2.69, O 2.71", "guest's_Bader_charge_e": 0.71, "cell's_moment_μB": 0, "film's_strain_energy_eV": 0.59, "atoms_within_3.6_Å_of_the_guest_xyz": "O -1.20 -1.89 -1.49; O -1.66 2.08 0.50; O 1.51 -1.67 -1.55; O 1.99 0.47 1.89; O -0.28 -2.60 0.99; O 2.33 1.22 -1.68; Ti -2.09 -2.50 0.15; O -0.53 2.29 -2.33; Ti 2.91 -0.56 -1.83; Sr 2.32 2.57 0.35; Sr 2.18 -2.73 0.57"}, "highest_top": {"distance_from_the_lowest_site_Å": 4.8, "film's_bonds_changed_since_then": {"broken": {"Sr–O": 2}}, "neighbours_Å": "O 2.30, O 2.57, Ti 2.86, Sr 2.98", "guest's_Bader_charge_e": 0.63, "cell's_moment_μB": 0, "film's_strain_energy_eV": 2.1, "atoms_within_3.6_Å_of_the_guest_xyz": "O 2.16 -0.02 -0.80; O -0.36 -2.18 -1.30; Ti -2.13 -1.90 -0.15; O -2.82 -0.50 0.53; O -0.83 2.29 -1.66; Sr 0.11 1.55 2.54; Sr 0.94 0.59 -2.86; O 1.62 2.62 -0.49; O -1.30 -2.52 1.51; Ti 2.93 1.36 0.21; O -2.04 2.31 1.23; O 0.88 -1.20 3.07; O -2.59 -1.17 -1.95; O 2.42 1.77 1.92"}, "hops": [{"top_eV": 2.54, "neighbours_at_the_top_Å": "O 2.30, O 2.57, Ti 2.86, Sr 2.98", "next_site_eV": 0.24, "neighbours_there_Å": "O 2.48, O 2.66, O 2.69, Sr 3.19, Sr 3.41", "guest_moves_Å": 3.6, "film's_largest_move_Å": 3.3, "lesser_sites_passed": 4}, {"top_eV": 1.79, "neighbours_at_the_top_Å": "O 2.25, O 2.47, O 2.68, Sr 3.03, Sr 3.17", "next_site_eV": 1.03, "neighbours_there_Å": "O 2.40, O 2.50, O 2.56, Sr 3.26, Sr 3.28", "guest_moves_Å": 4.5, "film's_largest_move_Å": 1.4, "lesser_sites_passed": 1}, {"top_eV": 2.21, "top_is": "the highest point of a pull or a band, as no saddle converged", "neighbours_at_the_top_Å": "O 2.23, O 2.38, O 2.61, Sr 2.96, Sr 3.10", "next_site_eV": 1.1, "neighbours_there_Å": "O 2.48, O 2.56, O 2.69, Sr 3.25, Sr 3.40", "guest_moves_Å": 0.7, "film's_largest_move_Å": 2.1, "lesser_sites_passed": 2}, {"top_eV": 1.52, "neighbours_at_the_top_Å": "O 2.50, O 2.52, O 2.65, Sr 3.25", "next_site_eV": 0.78, "neighbours_there_Å": "O 2.48, O 2.53, O 2.65, Sr 3.23", "guest_moves_Å": 0.1, "film's_largest_move_Å": 1.8}, {"top_eV": 1.39, "top_is": "the highest point of a pull or a band, as no saddle converged", "neighbours_at_the_top_Å": "O 2.44, O 2.52, Sr 3.37, Sr 3.41", "next_site_eV": 0.14, "neighbours_there_Å": "O 2.36, O 2.54, O 2.68, Sr 3.60", "guest_moves_Å": 4.5, "film's_largest_move_Å": 1.6, "lesser_sites_passed": 3}, {"top_eV": 2.21, "neighbours_at_the_top_Å": "O 2.40, O 2.44, O 2.44, Sr 3.03, Sr 3.07, Sr 3.22", "next_site_eV": 0.6, "neighbours_there_Å": "O 2.48, O 2.60", "guest_moves_Å": 4.5, "film's_largest_move_Å": 3.6}], "film's_bonds_changed_at_the_end": {"broken": {"Sr–O": 11, "Ti–O": 1}, "made": {"Sr–O": 10, "Ti–O": 1}}, "lasting_change_in_the_film_eV": 0.85}}, "cell 2": {"search": "171 pulls and 5 bands met 56 sites and 19 converged saddles, in 6,896 force calls, of which the last 4,001 gained little or nothing.", "barrier_eV": {"r²SCAN": 2.12, "r²SCAN+rVV10": 2.14, "PBEsol": 1.82, "HSE06": 1.95, "DD-PBE0": 1.96}, "r²SCAN": {"lowest_site": {"film's_bonds_changed": {"made": {"Sr–O": 1}}, "neighbours_Å": "O 2.37, O 2.42, Sr 3.19, Sr 3.36, Sr 3.59", "guest's_Bader_charge_e": 0.67, "cell's_moment_μB": 0, "highest_filled_level": {"over_the_film's_valence_edge_eV": 0.28, "share_on_the_guest": 0.27}, "film's_strain_energy_eV": 0.88, "atoms_within_3.6_Å_of_the_guest_xyz": "O -0.07 -0.55 2.30; O 2.35 -0.59 -0.03; O -1.61 1.94 1.29; O 0.75 -2.69 -0.64; O -2.04 -1.33 -1.59; O 2.02 2.03 -0.79; Ti 2.57 0.40 -1.58; O -2.13 1.76 -1.45; Sr -3.15 -0.09 0.48; Ti -1.00 1.10 2.94; O 1.40 0.43 -2.98; Sr 0.05 -1.67 -2.91; Sr 0.31 -2.96 1.86; O 0.68 1.90 2.93; Ti 2.56 -2.45 -0.42; Sr 0.04 2.43 -2.63"}, "highest_top": {"distance_from_the_lowest_site_Å": 5.9, "film's_bonds_changed_since_then": {"broken": {"Sr–O": 9, "Ti–O": 2}, "made": {"Sr–O": 9}}, "neighbours_Å": "O 2.40, O 2.42, O 2.44, O 2.61, Sr 2.93, Sr 3.16, Sr 3.66", "guest's_Bader_charge_e": 0.67, "cell's_moment_μB": 0, "highest_filled_level": {"over_the_film's_valence_edge_eV": 0.28, "share_on_the_guest": 0.29}, "film's_strain_energy_eV": 2.21, "atoms_within_3.6_Å_of_the_guest_xyz": "O 0.21 1.83 -1.54; O -1.50 -1.85 -0.43; O 1.46 -1.89 -0.51; O -0.13 -0.98 2.41; Ti -0.04 -2.90 -0.11; Sr -1.89 0.84 2.08; Sr 2.71 0.28 -1.60; O -0.94 -0.17 -3.13; O -1.13 2.96 0.88; Ti -1.18 2.97 -1.01; O -2.86 1.68 -0.46"}, "hops": [{"top_eV": 1.54, "neighbours_at_the_top_Å": "O 2.37, O 2.39, O 2.57, Sr 2.95, Sr 3.04", "next_site_eV": 0.25, "neighbours_there_Å": "O 2.59, O 2.63, O 2.64, O 2.70", "guest_moves_Å": 3.4, "film's_largest_move_Å": 3.5, "lesser_sites_passed": 2}, {"top_eV": 1.4, "neighbours_at_the_top_Å": "O 2.23, O 2.43, Sr 3.03, Sr 3.25, Sr 3.28", "next_site_eV": 1.16, "neighbours_there_Å": "O 2.26, O 2.47, O 2.47, Sr 3.06, Sr 3.23", "guest_moves_Å": 1.9, "film's_largest_move_Å": 2.0}, {"top_eV": 1.34, "neighbours_at_the_top_Å": "O 2.22, O 2.53, Sr 3.08, Sr 3.20, Sr 3.46", "next_site_eV": 0.36, "neighbours_there_Å": "O 2.60, O 2.60, O 2.63, Sr 3.35", "guest_moves_Å": 1.9, "film's_largest_move_Å": 1.9}, {"top_eV": 2.12, "neighbours_at_the_top_Å": "O 2.40, O 2.42, O 2.44, O 2.61, Sr 2.93, Sr 3.16, Sr 3.66", "next_site_eV": 1.35, "neighbours_there_Å": "O 2.41, O 2.47, O 2.65, Ti 2.94, Sr 3.19", "guest_moves_Å": 5.3, "film's_largest_move_Å": 2.5}, {"top_eV": 2.09, "neighbours_at_the_top_Å": "O 2.38, O 2.42, Sr 3.06, Sr 3.28", "next_site_eV": 0.96, "neighbours_there_Å": "O 2.37, O 2.56, O 2.59, O 2.71, Sr 3.19, Sr 3.31", "guest_moves_Å": 1.7, "film's_largest_move_Å": 1.9}, {"top_eV": 1.83, "neighbours_at_the_top_Å": "O 2.33, O 2.53, O 2.54, Sr 3.21", "next_site_eV": 1.79, "neighbours_there_Å": "O 2.33, O 2.52, Sr 3.11", "guest_moves_Å": 2.1, "film's_largest_move_Å": 1.5, "lesser_sites_passed": 1}], "film's_bonds_changed_at_the_end": {"broken": {"Sr–O": 6}, "made": {"Sr–O": 7, "Ti–O": 2}}, "lasting_change_in_the_film_eV": 0.0}}}, "doubts": ["Some of these results are doubtful; see the notes after them."], "notes_on_the_results": {"doubts": ["In cell 1 the guest leaves the film damaged, so a lower way probably exists, which may be a collective one.", "In cell 2 the guest leaves the film damaged, so a lower way probably exists, which may be a collective one."]}, "run_times": ["further relaxations at one charge, in r²SCAN at the searches' cutoff, in our DFT code, 2 runs (106 atoms): 60 to 72 s each on one H100.", "a stretch of the search for hops, in r²SCAN at the searches' cutoff, in our DFT code, 3 runs (106 atoms): 684 to 928 s each on one H100.", "relaxations of the film with the guest taken out, in r²SCAN at the searches' cutoff, in our DFT code, 3 runs (105 atoms): 274 to 434 s each on 4 vCPUs (AMD EPYC 9755).", "single points in r²SCAN, with the search for lower states, in our DFT code, 9 runs (105 to 106 atoms): 89 to 1,076 s each on 8 vCPUs (AMD EPYC 9755).", "single points in r²SCAN, then r²SCAN+rVV10, then PBEsol, with the search for lower states, in our DFT code, 5 runs (106 atoms): 174 to 230 s each on 8 vCPUs (AMD EPYC 9755).", "single points in HSE06, then DD-PBE0, with the search for lower states, in our DFT code, 5 runs (106 atoms): 16 to 21 s each on one H100."]}